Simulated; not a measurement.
{"formula": "Ca4LaAg2", "space_group": "P2_1/m", "property": "electric field gradients and quadrupole couplings", "method": {"name": "r²SCAN", "program": "dft", "known_error": "These runs use the DFT code's usual PAW data, as the ground state did."}, "notes": ["The gradients are for atoms at rest. Vzz is the tensor's principal value of largest size. A coupling is the size of eQVzz/h, for the isotope's tabulated quadrupole moment Q (Stone, IAEA, INDC(NDS)-0833, 2021). A site's number counts its element's sites in the structure's order.", "The gradients are those of the magnetic state, whose order, uneven filling of the orbitals or slight distortion can give a site a gradient or an asymmetry that the structure's symmetry forbids. Where it makes a site's atoms differ, the largest is given. An NQR line leaves out the hyperfine field of that order, which would split it."], "caution": "Some of these results are doubtful; see the notes after them.", "values": {"sites": {"Ca1": {"Vzz_1e21_V_per_m2": -1.63, "asymmetry": 0.45, "isotope": "43Ca", "quadrupole_coupling_size_MHz": 1.61, "highest_NQR_line_MHz": 0.337}, "Ca2": {"Vzz_1e21_V_per_m2": 1.16, "asymmetry": 0.15, "isotope": "43Ca", "quadrupole_coupling_size_MHz": 1.15, "highest_NQR_line_MHz": 0.245}, "Ca3": {"Vzz_1e21_V_per_m2": 1.31, "asymmetry": 0.66, "isotope": "43Ca", "quadrupole_coupling_size_MHz": 1.29, "highest_NQR_line_MHz": 0.265}, "La": {"Vzz_1e21_V_per_m2": -5.3, "asymmetry": 0.29, "Vzz_axis": "along b", "isotope": "139La", "quadrupole_coupling_size_MHz": 26.4, "highest_NQR_line_MHz": 5.6}, "Ag1": {"Vzz_1e21_V_per_m2": 6.0, "asymmetry": 0.31}, "Ag2": {"Vzz_1e21_V_per_m2": 4.19, "asymmetry": 0.89}}}, "structure": {"cell": {"a": 8.466, "b": 6.699, "c": 8.833, "beta": 112.71}, "sites": [["Ca", "2e", 0.1094, 0.25, 0.4793], ["Ca", "2e", 0.8443, 0.25, 0.7594], ["Ca", "4f", 0.2678, 0.5009, 0.9172], ["La", "2e", 0.4904, 0.25, 0.3538], ["Ag", "2e", 0.0879, 0.25, 0.1239], ["Ag", "2e", 0.4811, 0.25, 0.7503]], "relaxed_in": "r²SCAN", "starting_structure": "a calculated one from the Alexandria database"}, "ground_state": {"method": "r²SCAN", "program": "dft", "energy_above_hull_meV_per_atom": 87, "magnetic_order": "antiferromagnetic"}, "notes_on_the_results": {"notes": ["At Ca1, Ca2, Ca3, Ag1 and Ag2, a coarser mesh of k-points may change the gradient by up to a quarter, or by 0.04 × 10²¹ V/m² where it is small.", "Where the asymmetry is near 1, Vzz's sign and axis say little.", "The remaining notes are on the crystal's structure and ground state.", "Only some starts reach its moments, and DFT often gives such a metal moments that the real one lacks, so this one's may not be real."]}, "run_times": {"this_property": ["r²SCAN single point with electric field gradients (28 atoms, 120 k-points, spin-polarised): 8.8 min on 16 vCPUs (Intel Xeon).", "r²SCAN single point with electric field gradients on a coarser k-mesh as a check (28 atoms, 60 k-points, spin-polarised): 2.9 min on 16 vCPUs (Intel Xeon).", "Together these used 3.1 vCPU-hours."]}}